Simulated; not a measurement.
{"formula": "HgTe", "space_group": "F-43m", "property": "relaxed structure and ground state", "method": {"name": "RPBE", "program": "dft", "in_general": "The crystal is relaxed with density functional theory in a plane-wave PAW code, using RPBE, a GGA functional, with spin. DFT starts from a learned potential's guess (PET-MAD or PET-OMat) where that lies near the starting structure, and from the starting structure too where the guess goes far. A few collinear magnetic orders are tried wherever a moment survives, and the relaxation keeps the starting symmetry unless such an order lowers it. All this is at 0 K, for perfectly ordered crystals, without zero-point energy, spin–orbit coupling, a Hubbard U or long-range dispersion forces."}, "structure": {"cell": {"a": 6.756}, "sites": [["Hg", "4a", 0, 0, 0], ["Te", "4c", 0.25, 0.25, 0.25]], "relaxed_in": "RPBE", "starting_structure": "a measured one from the Crystallography Open Database", "before_relaxation": {"space_group": "F-43m", "cell": {"a": 6.46}, "sites": [["Hg", "4a", 0, 0, 0], ["Te", "4c", 0.25, 0.25, 0.25]]}}, "values": {"volume_Å3_per_atom": 38.55, "density_g_per_cm3": 7.07, "formation_energy_eV_per_atom": -0.063, "band_gap_eV": 0.0, "magnetic_order": "none"}, "measured": ["Measured at an unlisted temperature: a = 6.460 Å (Delves and Lewis, Journal of Physics and Chemistry of Solids 24, 549, 1963; COD 1537778). The relaxed volume is 14.4% larger."], "notes_on_the_results": {"notes": ["Relaxed HgTe: space group F-43m, 2 atoms in the primitive cell, 38.55 Å³ per atom, 7.07 g/cm³", "Neighbours: Hg has 4 Te at 2.93 Å [HgTe₄ tetrahedron]. Te has 4 Hg at 2.93 Å.", "Formation energy: −0.063 eV per atom, from fcc Hg (space group Fm-3m, not its usual form) and trigonal Te (space group P3_121).", "Magnetism: no moments. No lower state came from starting with parallel spins.", "Band gap (RPBE): none, or under 0.05 eV, as the valence and conduction bands touch or nearly do. The density of states at the Fermi level, averaged over about 0.1 eV, is under 0.02 per eV per atom."]}, "run_times": {"this_calculation": ["RPBE single point, 4 runs (2 atoms): from 2 s (5×5×5 k-mesh, spin-polarised) to 13 s (9×9×9 k-mesh, spin-polarised, light settings) on 4 vCPUs (Intel Xeon), summing to 23 s.", "RPBE relaxation, 2 runs (2 atoms): 10 s (14×14×14 k-mesh, 2 steps) and 1.7 min (11×11×11 k-mesh, 7 steps) on 4 vCPUs (Intel Xeon).", "RPBE single point with band energies, 3 runs (2 atoms, 8×8×8 k-mesh): from 1 s (bands at 2 k-points) to 8 s (bands at 298 k-points) on 4 vCPUs (Intel Xeon), summing to 13 s.", "Together these used 9.9 vCPU-minutes."]}}